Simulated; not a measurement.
{"series": "Permittivity and gap: rutile TiO₂ with n times 1 Sb for Ti and 1 N for O, in the lowest arrangement found, stress-free", "what_changes": "the share", "about": "These values are gathered from the members' own records, and the series may have further members that aren't given here. A pair of members is compared in the methods that have both. The methods disagree on it if two put it in opposite orders, each by more than any stated margin, and it's otherwise too close to tell if one is within that margin. Signs are counted likewise. A percentage is null where the mean size is within the margin. Agreement between methods doesn't show that they're right.", "quantities": [{"quantity": "1000 over the mean static permittivity", "methods_and_checks": [{"for": ["n = 0"], "about": "DFT in VASP at 0 K, in small ordered cells, from structures that the learned potential PET-MAD proposed. Each functional has its own relaxations. A ferroelectric cell's permittivity is that of one frozen domain. So a dopant or strain that makes it more polar can lower it here, and yet raise it at room temperature, by bringing the Curie point nearer. No such permittivity has a check against measurements. Of the checks against measurements that bear on such cells, r²SCAN+rVV10 passed 1 and missed 2, as the members' records say. Undoped rutile TiO₂ is much too soft here. Its permittivity in r²SCAN+rVV10 is about 270 along a and 440 along c, against a measured 90 and 167 at room temperature, and 115 and 251 at 4 K (Samara and Peercy). So it probably turns polar too readily with strain or dopants. In PBEsol even the stress-free crystal distorts, by its vibration at (½, ½, ¼), which the real one doesn't."}, {"for": ["n = 1 in 16 formula units, Ti₁₅SbO₃₁N", "n = 1 in 8 formula units, Ti₇SbO₁₅N", "n = 2 in 8 formula units, Ti₆Sb₂O₁₄N₂"], "about": "DFT in VASP at 0 K, in small ordered cells, from structures that the learned potential PET-MAD proposed. Each functional has its own relaxations. A ferroelectric cell's permittivity is that of one frozen domain. So a dopant or strain that makes it more polar can lower it here, and yet raise it at room temperature, by bringing the Curie point nearer. No such permittivity has a check against measurements. Of the checks against measurements that bear on such cells, r²SCAN+rVV10 passed 1 and missed 3, as the members' records say. It missed the check of changes with doping and alloying. A doped cell is one arrangement in one shape of cell, either of which can decide the sign of a change. Undoped rutile TiO₂ is much too soft here. Its permittivity in r²SCAN+rVV10 is about 270 along a and 440 along c, against a measured 90 and 167 at room temperature, and 115 and 251 at 4 K (Samara and Peercy). So it probably turns polar too readily with strain or dopants. In PBEsol even the stress-free crystal distorts, by its vibration at (½, ½, ¼), which the real one doesn't."}], "members": [{"member": "n = 0", "note": "Its own record lists a doubt.", "PBEsol": 2.1, "LDA": 4.1}, {"member": "n = 1 in 16 formula units, Ti₁₅SbO₃₁N", "note": "By formal charges, its ions' shifts give a polarisation in µC/cm² of 3.9 in r²SCAN+rVV10, 6.4 in PBEsol and 2.5 in the LDA. Its own record lists a doubt.", "PBEsol": 3.4, "LDA": 4.0}, {"member": "n = 1 in 8 formula units, Ti₇SbO₁₅N", "note": "By formal charges, its ions' shifts give a polarisation in µC/cm² of 1.2 in r²SCAN+rVV10, 3.4 in PBEsol and 0.3 in the LDA. Its own record lists a doubt.", "PBEsol": 6.3, "LDA": 7.1}, {"member": "n = 2 in 8 formula units, Ti₆Sb₂O₁₄N₂", "note": "As the cell repeats, its added Sb atoms form endless rows of sites under 4.7 Å apart. By formal charges, its ions' shifts give a polarisation in µC/cm² of 7.3 in r²SCAN+rVV10, 9.3 in PBEsol and 6.9 in the LDA. Its own record lists a doubt.", "PBEsol": 6.4, "LDA": 6.6}], "agreement": {"margin": 0.3, "all methods": {"on_each_member's_sign": {"agree": 4, "disagree": 0}, "on_each_pair's_order": {"agree": 2, "disagree": 2, "too_close_to_tell": 2}}}}, {"quantity": "the permittivity between fields of ±1 MV/cm along the most polarisable axis", "methods_and_checks": [{"for": ["n = 0"], "about": "DFT in VASP at 0 K, in small ordered cells, from structures that the learned potential PET-MAD proposed. Each functional has its own relaxations. Of the checks against measurements that bear on such cells, r²SCAN+rVV10 passed none and missed 1, as the members' records say."}, {"for": ["n = 1 in 16 formula units, Ti₁₅SbO₃₁N", "n = 1 in 8 formula units, Ti₇SbO₁₅N", "n = 2 in 8 formula units, Ti₆Sb₂O₁₄N₂"], "about": "DFT in VASP at 0 K, in small ordered cells, from structures that the learned potential PET-MAD proposed. Each functional has its own relaxations. Of the checks against measurements that bear on such cells, r²SCAN+rVV10 passed none and missed 1, as the members' records say. A doped cell is one arrangement in one shape of cell, either of which can decide the sign of a change."}], "members": [{"member": "n = 0", "note": "Its own record lists a doubt.", "PBEsol": 415.0, "LDA": 272.0}, {"member": "n = 1 in 16 formula units, Ti₁₅SbO₃₁N", "note": "The field switches it in PBEsol. Its own record lists a doubt.", "PBEsol": 325.0, "LDA": 236.0}, {"member": "n = 1 in 8 formula units, Ti₇SbO₁₅N", "note": "Its own record lists a doubt.", "PBEsol": 195.0, "LDA": 150.0}, {"member": "n = 2 in 8 formula units, Ti₆Sb₂O₁₄N₂", "note": "As the cell repeats, its added Sb atoms form endless rows of sites under 4.7 Å apart. The field switches it in PBEsol. Its own record lists a doubt.", "PBEsol": 189.0, "LDA": 134.0}], "agreement": {"margin": 8.2, "all methods": {"on_each_member's_sign": {"agree": 4, "disagree": 0}, "on_each_pair's_order": {"agree": 5, "disagree": 0, "too_close_to_tell": 1}}}}, {"quantity": "the gap, in eV", "methods_and_checks": [{"for": ["n = 0"], "about": "DFT in VASP at 0 K, in small ordered cells, from structures that the learned potential PET-MAD proposed. Each functional has its own relaxations, but for the hybrids and any G₀W₀, which are on the r²SCAN+rVV10 structures. Of the checks against measurements that bear on such cells, HSE06 passed 1 and missed none, as the members' records say."}, {"for": ["n = 1 in 16 formula units, Ti₁₅SbO₃₁N", "n = 1 in 8 formula units, Ti₇SbO₁₅N", "n = 2 in 8 formula units, Ti₆Sb₂O₁₄N₂"], "about": "DFT in VASP at 0 K, in small ordered cells, from structures that the learned potential PET-MAD proposed. Each functional has its own relaxations, but for the hybrids and any G₀W₀, which are on the r²SCAN+rVV10 structures. Of the checks against measurements that bear on such cells, HSE06 passed 1 and missed none, as the members' records say. A doped cell is one arrangement in one shape of cell, either of which can decide the sign of a change."}], "members": [{"member": "n = 0", "note": "Its own record lists a doubt.", "PBEsol": 1.87, "LDA": 1.84, "HSE06": 3.4, "dielectric-dependent hybrid": 3.0, "G₀W₀": 3.56}, {"member": "n = 1 in 16 formula units, Ti₁₅SbO₃₁N", "note": "Its own record lists a doubt.", "PBEsol": 1.65, "LDA": 1.59, "HSE06": 3.03, "dielectric-dependent hybrid": 2.73}, {"member": "n = 1 in 8 formula units, Ti₇SbO₁₅N", "note": "Its own record lists a doubt.", "PBEsol": 1.6, "LDA": 1.58, "HSE06": 3.1, "dielectric-dependent hybrid": 2.82}, {"member": "n = 2 in 8 formula units, Ti₆Sb₂O₁₄N₂", "note": "As the cell repeats, its added Sb atoms form endless rows of sites under 4.7 Å apart. Its own record lists a doubt.", "PBEsol": 1.17, "LDA": 1.14, "HSE06": 2.63, "dielectric-dependent hybrid": 2.39}], "agreement": {"margin": 0.02, "all methods": {"on_each_member's_sign": {"agree": 4, "disagree": 0}, "on_each_pair's_order": {"agree": 5, "disagree": 1}}}}]}